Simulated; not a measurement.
{"formula": "(C6H4O2)(C6I2F4)", "space_group": "P-1", "property": "orbital make-up of the electronic states", "method": {"name": "r²SCAN+rVV10, with Löwdin's projections of the states", "program": "our DFT code", "known_error": "In our tests on 61 crystals, our DFT code and VASP agreed within 0.05 eV on a centre and 1 point on a share nine times in ten, but another choice of orbitals often changes a share by 10 to 60% of itself, and typically moves a centre by 0.1 eV, or by 0.3 for an early metal's d and 0.7 for a metal's p."}, "notes": ["Our DFT code projects the states on free atoms' orbitals, made orthogonal by Löwdin's method, and our own script averages over energy, so counts and shares are approximate.", "A shell's centre is the mean energy of the middle 80% of its filled states, over all its element's atoms, and its marks are the means around their 10% and 90% points. Its count includes its share of the bonds, so a formally empty shell has one too.", "Energies are from the valence-band top, and states are counted down to −12 eV. A shell may have gaps between its marks, so its centre is a mean and needn't be a level. Weight in a distant band can pull a mark far out, and the centre too.", "The shares of the highest filled and the lowest empty state are means over any states that are degenerate with them. Those within 0.3 eV can differ, since a flatter band nearby can outweigh that state.", "The rest of the states lies in shells that aren't named, such as most elements' outer s, or in no orbital, as between the atoms.", "These states are calculated without spin–orbit coupling, which would split I 5p."], "caution": "Some of these results are doubtful; see the notes after them.", "structure": {"cell": {"a": 5.763, "b": 5.997, "c": 9.65, "alpha": 101, "beta": 94.25, "gamma": 99.36}, "sites": [["C", "2i", 0.0672, 0.2933, 0.4469], ["C", "2i", 0.0581, 0.835, 0.079], ["C", "2i", 0.1056, 0.6291, 0.6291], ["C", "2i", 0.1723, 0.2032, 0.007], ["C", "2i", 0.1767, 0.4217, 0.577], ["C", "2i", 0.2267, 0.0482, 0.0813], ["H", "2i", 0.2908, 0.3633, 0.0081], ["H", "2i", 0.3936, 0.0737, 0.1471], ["O", "2i", 0.1071, 0.6918, 0.1467], ["I", "2i", 0.4586, 0.3243, 0.6833], ["F", "2i", 0.131, 0.0938, 0.3905], ["F", "2i", 0.2042, 0.76, 0.7543]], "relaxed_in": "r²SCAN+rVV10", "starting_structure": "a measured one from the Crystallography Open Database"}, "values": {"filled_shells": {"C 2p": {"electrons_per_atom": 2.5, "centre_eV": -5.54, "lower_mark_eV": -10.0, "upper_mark_eV": -1.3}, "H 1s": {"electrons_per_atom": 0.7, "centre_eV": -6.2, "lower_mark_eV": -10.3, "upper_mark_eV": -3.6}, "O 2p": {"electrons_per_atom": 4.5, "centre_eV": -3.88, "lower_mark_eV": -7.2, "upper_mark_eV": -1.0}, "I 5p": {"electrons_per_atom": 4.8, "centre_eV": -1.69, "lower_mark_eV": -4.7, "upper_mark_eV": -0.5}, "F 2p": {"electrons_per_atom": 5.2, "centre_eV": -6.4, "lower_mark_eV": -9.6, "upper_mark_eV": -3.6}}, "shares_within_0.3_eV_of_the_valence_band_top_percent": {"I 5p": 56, "C 2p": 38, "F 2p": 4, "O 2p": 1, "the rest": 1}, "shares_within_0.3_eV_of_the_conduction_band_bottom_percent": {"C 2p": 61, "O 2p": 37, "I 5p": 1, "the rest": 2}, "shares_of_the_highest_filled_state_percent": {"I 5p": 51, "C 2p": 41, "F 2p": 6, "O 2p": 1, "the rest": 1}, "shares_of_the_lowest_empty_state_percent": {"C 2p": 61, "O 2p": 36, "I 5p": 1, "the rest": 2}}, "ground_state": {"method": "r²SCAN+rVV10", "program": "our DFT code", "energy_above_hull_meV_per_atom": 394, "magnetic_order": "none"}, "notes_on_the_results": {"notes": ["What a shell has below the lowest energy that is counted, as in the 2s bands of N, O and F, is left out, so its count can be short. That limit may run through a band here, so the marks and centres of H 1s may depend on it.", "The remaining notes are on the crystal's structure and ground state.", "Its volume ends 9% smaller than in the measured structure from which it began. The calculation leaves out thermal and zero-point expansion.", "In our tests on crystals of molecules, so narrow a gap in r²SCAN+rVV10 was typically 25 to 40% narrower than HSE06's, which may itself be too narrow."]}, "run_times": {"this_property": ["Our DFT code, r²SCAN+rVV10 single point with density of states (24 atoms, 75 k-points, 600-point k-mesh for the density of states): 50 s on 16 vCPUs (AMD EPYC)."]}}